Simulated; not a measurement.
{"formula": "FeCoAl2", "space_group": "P4/mmm", "property": "relaxed structure and formation energy", "method": {"name": "r²SCAN", "program": "dft", "known_error": "On magnetic metals in our tests, it missed measured formation enthalpies by 0.08 eV per atom and volumes by 2% on average. Its competing phases and elements may have used one too. Put on one zero, their energies agreed within 0.13 meV per atom in nine of ten, but about one magnetic run in fifty ended in another state."}, "notes": ["A learned potential took the relaxation's first steps, and DFT finished it. No distortion of lower symmetry was looked for, except any that an order of spins or orbitals brings, so the crystal may be unstable against one.", "The hull is built from a list of measured and predicted phases of these elements, in the same method. Most of those were relaxed by a learned potential and then loosely by DFT, which in a few left the potential's cell as it was.", "In our tests the cohesive energies of 22 transition metals missed by 0.4 eV per atom on average, and a compound carries its elements' errors in proportion.", "The states at the Fermi level are averaged over about 0.1 eV.", "The formation energy is relative to ferromagnetic bcc Fe, ferromagnetic fcc Co (lower in r²SCAN than its usual form) and fcc Al.", "r²SCAN puts the magnetic metals Cr, Fe and Co too low in energy beside many of their compounds, so one that has been made can seem unstable, most of all where that element is among its competing phases. In our tests, the formation energies of CoSb, Co₂P, Zr₂Co, HfCo₂, FeGe, FeSi and Cr₃Si lay about 0.1 to 0.2 eV per atom above measured ones, but those of Pt's alloys with Cr or Fe (CrPt₃, FePt, FePt₃ and Fe₃Pt) lay about as far below.", "r²SCAN can give a metal moments that are too large, or that the real one lacks, and can choose the wrong order."], "values": {"formation_energy_eV_per_atom": -0.346, "energy_above_hull_meV_per_atom": 44, "cohesive_energy_eV_per_atom": 4.49, "band_gap_eV": 0.0, "states_at_fermi_level_per_eV_per_atom": 0.44, "unenhanced_sommerfeld_coefficient_mJ_per_K2_per_mol_of_atoms": 1.03, "density_g_per_cm3": 5.95, "volume_Å3_per_atom": 11.77, "magnetic_order": "ferrimagnetic", "kind_of_order_is_decided_in_this_method": true, "net_moment_μB_per_formula_unit": 0.83, "dimensions_of_bonding": 3, "is_polar": false, "nearest_neighbours_Å": {"Co–Al": 2.48, "Fe–Al": 2.48}, "neighbours": {"Fe": "8 Al at 2.48 Å, 2 Fe at 2.85 Å and 4 Co at 2.88 Å", "Co": "8 Al at 2.48 Å, 2 Co at 2.85 Å and 4 Fe at 2.88 Å", "Al": "4 Fe at 2.48 Å, 4 Co at 2.48 Å and 6 Al (2 at 2.85 and 4 at 2.88 Å)"}, "lowest_mixture_of_other_formulas": [{"formula": "CoAl", "space_group": "Pm-3m", "share_of_atoms": 0.5, "formation_energy_eV_per_atom": -0.537, "structure_is_from": "the Materials Project"}, {"formula": "Fe3Al4", "space_group": "C2/m", "share_of_atoms": 0.35, "formation_energy_eV_per_atom": -0.251, "structure_is_by_analogy": true}, {"formula": "Fe2Al", "space_group": "P-3m1", "share_of_atoms": 0.15, "formation_energy_eV_per_atom": -0.227, "structure_is_from": "Alexandria"}], "energy_above_that_mixture_meV_per_atom": 44}, "structure": {"cell": {"a": 4.066, "c": 2.848}, "sites": [["Fe", "1a", 0, 0, 0], ["Co", "1c", 0.5, 0.5, 0], ["Al", "2e", 0, 0.5, 0.5]], "relaxed_in": "r²SCAN", "before_relaxation": {"source": "a calculated one from the Open Quantum Materials Database", "space_group": "P4/mmm", "cell": {"a": 4.049, "c": 2.837}, "sites": [["Fe", "1a", 0, 0, 0], ["Co", "1c", 0.5, 0.5, 0], ["Al", "2e", 0, 0.5, 0.5]]}}, "notes_on_the_results": {"notes": ["Another structure of this formula, one built by analogy with a form of CoNiAl₂, in space group P4/mmm too but with its atoms arranged differently, lies 29 meV per atom below the crystal. That structure has a formation energy of −0.376 eV per atom and 11.9 Å³ per atom, and is listed with 4 atoms in its primitive cell. On its own mesh of k-points, that structure's gap is zero in r²SCAN."]}, "run_times": {"relaxation_and_ground_state": ["The learned potential PET-OMat, first guess at the structure, which DFT may not use (4 atoms): 8 s on 4 vCPUs (Intel Xeon).", "r²SCAN single point, 2 runs (spin-polarised): 15 s (8 atoms, 490 k-points, light settings) and 33 s (4 atoms, 180 k-points) on 4 vCPUs (AMD EPYC).", "r²SCAN relaxation (4 atoms, 784 k-points, spin-polarised, 7 steps): 13 s on 4 vCPUs (AMD EPYC).", "r²SCAN relaxation, 4 runs (spin-polarised): from 10 s (8 atoms, 400 k-points, 7 steps) to 16 s (4 atoms, 4,320 k-points, 5 steps) on 16 vCPUs (AMD EPYC), summing to 52 s.", "r²SCAN single point, 20 runs (light settings): from 5 s (4 atoms, 882 k-points) to 19 s (8 atoms, 512 k-points, spin-polarised) on 4 vCPUs (AMD EPYC), summing to 3.4 min.", "r²SCAN single point, 2 runs (spin-polarised): 13 s (8 atoms, 2,268 k-points) and 18 s (16 atoms, 1,134 k-points) on 16 vCPUs (AMD EPYC).", "r²SCAN single point with band energies (4 atoms, 4,536 k-points, bands at 385 k-points, spin-polarised): 11 s on 16 vCPUs (AMD EPYC).", "Together these used 43 vCPU-minutes."]}}